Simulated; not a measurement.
{"formula": "Ba3SbBO3", "space_group": "P6_3/mmc", "property": "lattice thermal conductivity", "of": {"temperature_K": 300}, "method": {"name": "the phonons' Boltzmann equation with three-phonon, four-phonon and isotope scattering, and wave-like tunnelling between branches, on forces from r²SCAN+rVV10", "program": "The DFT code, phono3py 4.13 and FourPhonon 1.3, with our own scripts for the force constants", "known_error": "In our test of r²SCAN near 300 K on 44 crystals that are bonded in three dimensions, it lay typically 13% above single crystals' measured values and 50% above polycrystals', and one in ten was off by a factor of 2."}, "notes": ["The crystal is taken as perfectly ordered, and any mixing of its elements on one kind of site, as in a solid solution, would usually lower the conductivity, and greatly if their masses differ widely.", "The conductivity is a mean over directions, for the perfect lattice as it is at 0 K, whether or not that survives to this temperature.", "The force constants were fitted to the forces in 54 randomly displaced supercells, with Born charges found by perturbation theory with r²SCAN.", "The strongest bonds set the cubic forces' share, which says little of a loosely held atom.", "The carriers' medians are weighted by the heat that each mode carries, and that of the free path needn't be the product of the other two. These medians follow whichever modes still carry the heat, so more scattering can raise them.", "Branches are counted from the lowest at each wavevector.", "The phonons' mesh has 605 wavevectors, and a listed mode's share of the heat is that of all its equivalent wavevectors together. The modes nearest Γ also stand for the longer waves that the mesh misses, so their shares, and those of the lowest frequencies, depend on the mesh.", "Tunnelling between branches is in the conductivity, and is left out of the shares of the heat and of the medians.", "An element's sites are numbered in the order in which the structure lists them.", "Wavevectors q are in the reciprocal axes of the conventional cell.", "The values leave out spin–orbit coupling.", "The remaining notes are on the crystal's structure and ground state.", "The gap in r²SCAN+rVV10 is typically 20 to 30% too narrow, by our tests."], "structure": {"cell": {"a": 5.571, "c": 14.535}, "sites": [["Ba", "2b", 0, 0, 0.25], ["Ba", "4f", "1/3", "2/3", 0.6094], ["Sb", "2a", 0, 0, 0], ["B", "2c", "1/3", "2/3", 0.25], ["O", "6h", 0.4774, 0.9548, 0.25]], "relaxed_in": "r²SCAN+rVV10", "starting_structure": "a calculated one, made by putting other elements into a structure from the Materials Project or the Crystallography Open Database and relaxing it with the learned potential PET-OMat"}, "values": {"conductivity_W_per_m_K": 2.1, "conductivity_by_axis_W_per_m_K": {"a": 2.2, "b": 2.2, "c": 1.9}, "isotopically_pure_conductivity_W_per_m_K": 2.1, "conductivity_in_100_nm_grains_W_per_m_K": 1.5, "conductivity_by_axis_within_one_100_nm_grain_W_per_m_K": {"a": 1.6, "b": 1.6, "c": 1.4}, "frequency_below_which_heat_is_carried_in_100_nm_grains_cm-1": {"50%": 54, "90%": 201}, "percent_of_heat_by_the_lowest_three_branches_in_100_nm_grains": 39, "lattice_thermal_diffusivity_mm2_per_s": 1.5, "isochoric_heat_capacity_MJ_per_m3_K": 1.36, "heat_carriers": {"median_free_path_nm": 26, "median_speed_km_per_s": 2.0, "median_lifetime_ps": 11, "percent_of_heat_capacity_that_carries_half_the_heat": 1.1}, "frequency_below_which_heat_is_carried_cm-1": {"50%": 43, "90%": 119}, "percent_of_heat_by_frequency_cm-1": {"0 to 25": 21, "25 to 50": 38, "50 to 75": 18, "75 to 100": 9, "100 to 125": 4, "125 to 150": 1, "150 to 175": 0, "175 to 200": 0, "200 to 225": 4, "over 225": 4}, "percent_of_heat_by_branch": {"1": 17, "2": 16, "3": 16, "4": 7, "5": 10, "6": 4, "7 to 48": 29}, "modes_that_carry_the_most_heat": [{"branch": 3, "at": "q = (1/11, 0, 1/5)", "equivalent_wavevectors": 12, "frequency_cm-1": 32, "speed_km_per_s": 4.0, "lifetime_ps": 20, "percent_of_heat": 5.5}, {"branch": 3, "at": "q = (1/11, 0, 0)", "equivalent_wavevectors": 6, "frequency_cm-1": 28, "speed_km_per_s": 4.2, "lifetime_ps": 24, "percent_of_heat": 4.7}, {"branch": 2, "at": "q = (1/11, 0, 1/5)", "equivalent_wavevectors": 12, "frequency_cm-1": 19, "speed_km_per_s": 2.4, "lifetime_ps": 39, "percent_of_heat": 3.7}, {"branch": 2, "at": "q = (1/11, 0, 0)", "equivalent_wavevectors": 6, "frequency_cm-1": 16, "speed_km_per_s": 2.4, "lifetime_ps": 56, "percent_of_heat": 3.6}, {"branch": 1, "at": "q = (1/11, 0, 0)", "equivalent_wavevectors": 6, "frequency_cm-1": 14, "speed_km_per_s": 2.2, "lifetime_ps": 66, "percent_of_heat": 3.3}, {"branch": 1, "at": "q = (1/11, 0, 1/5)", "equivalent_wavevectors": 12, "frequency_cm-1": 18, "speed_km_per_s": 2.2, "lifetime_ps": 41, "percent_of_heat": 3.3}, {"branch": 5, "at": "q = (1/11, 0, 2/5)", "equivalent_wavevectors": 12, "frequency_cm-1": 42, "speed_km_per_s": 3.6, "lifetime_ps": 14, "percent_of_heat": 2.3}, {"branch": 3, "at": "q = (0, 0, 1/5)", "equivalent_wavevectors": 2, "frequency_cm-1": 17, "speed_km_per_s": 3.6, "lifetime_ps": 62, "percent_of_heat": 2.1}], "heat_capacity_weighted_anharmonic_linewidth_percent_of_frequency": 3.0, "cubic_forces_at_classical_thermal_displacements_percent_of_harmonic": 16, "four_phonon_percent_of_heat_carrying_phonons_scattering": 9, "tunnelling_percent_of_conductivity": 6}, "ground_state": {"method": "r²SCAN+rVV10", "program": "dft", "energy_above_hull_meV_per_atom": 0, "magnetic_order": "none"}, "notes_on_the_results": {"notes": ["The conductivity would be 14% higher without four-phonon scattering, and unchanged in the relaxation-time approximation.", "Our own correction for the longest sound waves, which phono3py's mesh samples poorly, gives 11% of the conductivity.", "The grains' walls are taken to scatter every phonon. The conductivity in grains includes 0.13 W/(m K) of tunnelling, which was calculated again with the walls' scattering added to the modes' widths. The values by axis within one grain include tunnelling.", "Tunnelling isn't calculated again for the mean values without four-phonon scattering and with one isotope of each element, but is held at 0.13 W/(m K).", "By the fitted force constants, the lowest optical mode at Γ is 48 cm⁻¹, moving the atoms mostly perpendicular to c, with 86% of its kinetic energy on Ba (43% on Ba2 and 42% on Ba1) and 12% on O; and the lowest mode of the waves that double the cell, at A, is 26 cm⁻¹, moving the atoms mostly perpendicular to c, with 70% of its kinetic energy on Ba (47% on Ba2 and 24% on Ba1) and 20% on Sb. Under 40 cm⁻¹ the fit can be off by tens of cm⁻¹, and can hide a weak instability. A mode can be low because its atoms are heavy, so these shares needn't show which atom is held most loosely.", "A separate calculation of its harmonic spectrum, by frozen waves, found no imaginary mode at its own wavevectors."]}, "run_times": {"this_property": ["Drawing of randomly displaced supercells: 1 s on 4 vCPUs (AMD EPYC).", "r²SCAN+rVV10 single point, 30 runs: from 14 s (48 atoms, 4 k-points) to 2.2 min (80 atoms, 4 k-points) on 4 vCPUs, summing to 23 min.", "r²SCAN+rVV10 single point, 25 runs: from 9 s (48 atoms, 4 k-points) to 40 s (80 atoms, 12 k-points) on 16 vCPUs (AMD EPYC), summing to 7.0 min.", "r²SCAN+rVV10 single point, 3 runs (80 atoms): from 3 s (4 k-points) to 4 s (12 k-points) on one H100 GPU, summing to 10 s.", "r²SCAN DFPT permittivity and Born charges with their ground state (16 atoms, 50 k-points, further k-points of its own for the field's response): 1.9 min on 4 vCPUs (Intel Xeon 6975P-C).", "phono3py and FourPhonon, phonon Boltzmann transport with three-phonon scattering and randomly sampled four-phonon processes, after a fit of force constants to given forces (16 atoms, 605 three-phonon q-points): 3.8 min on 16 vCPUs (AMD EPYC).", "Together these used 4.5 vCPU-hours and 10 s of an H100."]}}